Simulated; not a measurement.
{"formula": "KPbBiBr6", "space_group": "P-31c", "property": "band gap", "method": {"name": "HSE06, without phonons or spin–orbit coupling, but for the values that name the coupling", "program": "dft", "known_error": "In our tests on ten halides of Tl or Pb, HSE06 without spin–orbit coupling missed the measured gap by 0.3 eV on average, either way."}, "notes": ["The change that spin–orbit coupling makes to the gap is from HSE06 made self-consistent with it.", "In our tests on five halides of Tl or Pb, HSE06's gap with the coupling was 0.4 to 1.0 eV narrower than the measured one."], "structure": {"cell": {"a": 7.566, "c": 13.587}, "sites": [["K", "2b", 0, 0, 0], ["Pb", "2c", "1/3", "2/3", 0.25], ["Bi", "2d", "2/3", "1/3", 0.25], ["Br", "12i", 0.0158, 0.3716, 0.6257]], "relaxed_in": "r²SCAN+rVV10", "starting_structure": "a calculated one from the Alexandria database"}, "values": {"band_gap_eV": 3.77, "gap_type": "direct", "valence_top_at": "Γ", "conduction_bottom_at": "Γ", "least_direct_gap_eV": 3.77, "band_gap_with_spin_orbit_eV": 2.9, "least_direct_gap_with_spin_orbit_eV": 2.9}, "ground_state": {"method": "r²SCAN+rVV10", "program": "dft", "energy_above_hull_meV_per_atom": 33, "band_gap_eV": 3.33, "band_gap_with_spin_orbit_eV": 2.46, "magnetic_order": "none"}, "run_times": {"this_property": ["HSE06 single point with band energies (18 atoms, 12 k-points, bands at 2 k-points): 15 s on 16 vCPUs (AMD EPYC).", "HSE06 single point (18 atoms, 12 k-points): 9 s on 16 vCPUs (AMD EPYC).", "HSE06+SOC single point (18 atoms, 12 k-points): 40 s on 32 vCPUs (AMD EPYC).", "Together these used 28 vCPU-minutes."]}}